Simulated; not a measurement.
{"formula": "InN", "space_group": "P6_3mc", "property": "point defect", "of": {"defect": "interstitial H"}, "method": {"name": "HSE06 supercell at one k-point, with the atoms relaxed from where r²SCAN left them after a search in PBEsol, and corrected for its size, with r²SCAN's changes of energy in a larger supercell of 140 atoms", "program": "VASP 6.6.1, with our DFT code for the band gap and the permittivities, and pydefect 0.10.1 for the correction", "known_error": "Hydrogen's levels were 0.09 eV from measured ones on average in eight semiconductors; those tests had no larger supercell, no relaxation in the hybrid and no host whose gap r²SCAN closes."}, "notes": ["Charges from +1 to −1 were calculated, in a supercell of 72 atoms whose images lie 10.6 Å apart. There, at one mean-value k-point, away from Γ, VASP relaxed 14 defect structures with PBEsol, and then, with r²SCAN, the best at each charge that the defect held. A relaxation stops, often at its first step in the second functional, once it is predicted to gain under 4 meV more in the first or 8 meV in the second, and that gain is counted. One that runs out of steps may have up to 50 meV left. The size correction (after Kumagai and Oba) uses a static permittivity of 13.3 to 15.8 by axis, from our DFT code's perturbation theory with r²SCAN. That functional gives this crystal a direct gap of only 0.07 eV, so the permittivity is a rough one, from a coarse k-mesh that avoids the points of high symmetry.", "A shallow level's depth isn't the hybrid's own, since the model takes its mass and permittivity from the study in r²SCAN."], "caution": "Some of these results are doubtful; see the notes after them.", "structure": {"cell": {"a": 3.548, "c": 5.722}, "sites": [["In", "2b", "1/3", "2/3", 0], ["N", "2b", "1/3", "2/3", 0.3794]], "relaxed_in": "r²SCAN", "starting_structure": "a measured one from the Crystallography Open Database"}, "values": {"host_band_gap_eV": 0.67, "stable_charges": [1, 0], "transition_levels": [{"charges": "+1/0", "above_valence_band_eV": 0.67, "below_conduction_band_eV": 0.0, "kind": "shallow donor"}]}, "ground_state": {"method": "r²SCAN", "program": "our DFT code", "energy_above_hull_meV_per_atom": 0, "magnetic_order": "none"}, "notes_on_the_results": {"notes": ["VASP then relaxed the perfect cell and four of the defect's structures in HSE06, on the same lattice. The perfect cell's atoms moved by up to 0.01 Å, which gained 0.00 eV, and the defect's structures were given the same moves beforehand. The valence-band top is the perfect cell's highest level, moved by r²SCAN's step from its k-point to the true top, and the gap of 0.7 eV is HSE06's by our DFT code.", "With r²SCAN, VASP also relaxed the states that are stable or nearly so in a larger supercell, of 140 atoms whose images lie 13.6 Å apart, and corrected them likewise. That changed their energies by 0.00 eV at +1. HSE06 wasn't run in that cell, and its energies at those charges are given the same changes.", "As the Fermi level rises through the gap, the defect's charge goes from +1 to 0. (+1/0) is shallow: no deeper state of its electron was found, and a hydrogen-like model with a calculated band mass of 0.062 free-electron masses binds it by under 0.01 eV. No negative state was found to be stable in the gap.", "Counting from the valence-band top, the study from r²SCAN's energies, in the same gap, has (+1/0) shallow, under 0.01 eV from the conduction-band bottom by a hydrogen-like model.", "At a charge of +1, it has 1 N at 1.03 Å.", "The defect's own relaxation in HSE06 gained 0.01 eV at +1, 0.00 eV at 0 and 0.01 eV at −1.", "From H₂ gas at 1000 K and 1 bar, whatever else that would form, H⁺ costs −0.22 eV with the Fermi level at the valence-band top.", "These further numbers aren't settled. Another state at a charge of 0 isn't counted, since some of the charge is in a band. If it is counted, then by HSE06's own states, at +1, 0 and −1, (+1/0) lies 1.08 eV inside the conduction band. The energy of so spread an electron depends on the cell. At its one k-point, the perfect crystal's lowest empty level lies 1.37 eV above the conduction-band bottom, and the electron gains up to 0.12 eV by exchange with itself.", "With so narrow a gap in r²SCAN the bands are far from parabolic, so the band mass is rough, and so is a shallow level's depth. Only the nearest neighbours are listed, so longer bonds may be left out.", "The remaining notes are on the crystal's structure and ground state.", "In r²SCAN, a gap as narrow as this crystal's is often half the real one, or less."]}, "run_times": {"this_property": ["Our DFT code, r²SCAN single point, 2 runs (4 atoms): 3 s (196 k-points) and 9 s (4,332 k-points) on 4 vCPUs (AMD EPYC).", "Our DFT code, HSE06 single point with band energies, 2 runs (4 atoms, 320 k-points): 15 s (bands at 1 k-point) and 22 s (bands at 3 k-points) on 16 vCPUs (AMD EPYC).", "Our DFT code, r²SCAN single point with band energies (4 atoms, 320 k-points, bands at 4 k-points): 4 s on 4 vCPUs (AMD EPYC).", "Our DFT code, r²SCAN DFPT permittivity and Born charges with their ground state (4 atoms, 144 k-points): 38 s on 4 vCPUs (AMD EPYC).", "Our DFT code, r²SCAN DFPT Γ-point phonons with their ground state (4 atoms, 144 k-points): 2.7 min on 4 vCPUs (AMD EPYC).", "pydefect, finite-size charge corrections, 17 runs: 2 to 3 s each on 4 vCPUs, summing to 36 s.", "Its runs, timed or not, include those on the perfect crystal, and the semilocal search for the defect's structures."]}}